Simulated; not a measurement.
{"formula": "PrPtSn", "space_group": "Pnma", "property": "electric field gradients and quadrupole couplings", "method": {"name": "r²SCAN", "program": "our DFT code", "known_error": "These runs use's own PAW data, which differ from the ground state's."}, "notes": ["The gradients are for atoms at rest. Vzz is the tensor's principal value of largest size.", "Spin–orbit coupling is left out, which can move the gradients at and beside Pt and Sn. In our tests it moved some heavy elements' by next to nothing, and Bi's in Bi₂Se₃ by over half.", "We haven't compared a gradient at Pt with measurement, so the known error doesn't cover it.", "In our tests on five metals of lanthanides with 4f in the core, each relaxed in both codes, our DFT code's and VASP's gradients at atoms other than the lanthanide and Pt differed by up to a quarter, and small ones and their asymmetries by more.", "The remaining notes are on the crystal's structure and ground state.", "Pr is calculated as trivalent, with its 4f electrons held in the core, so their moment and levels are left out. Its PAW file is pslibrary's, regenerated with an added f projector that was set by agreement with VASP.", "The ground state's values with spin–orbit coupling are our DFT code's without it, plus the changes that VASP finds in r²SCAN, since our DFT code can't add it with our PAW files that hold 4f electrons in the core."], "caution": "Some of these results are doubtful; see the notes after them.", "values": {"sites": {"Pr": {"Vzz_1e21_V_per_m2": null}, "Pt": {"Vzz_1e21_V_per_m2": 9.09, "asymmetry": 0.67, "Vzz_axis": "along a (towards a neighbouring Sn)"}, "Sn": {"Vzz_1e21_V_per_m2": 8.76, "asymmetry": 0.14}}}, "structure": {"cell": {"a": 7.531, "b": 4.648, "c": 8.08}, "sites": [["Pr", "4c", 0.0132, 0.25, 0.1951], ["Pt", "4c", 0.2927, 0.25, 0.9093], ["Sn", "4c", 0.1761, 0.25, 0.5842]], "relaxed_in": "r²SCAN", "starting_structure": "a calculated one from the Materials Project"}, "ground_state": {"method": "r²SCAN", "program": "our DFT code", "energy_above_hull_meV_per_atom": 0, "magnetic_order_without_4f_moments": "none"}, "notes_on_the_results": {"notes": ["In 10²¹ V/m², Vzz comes out as +3.95 (asymmetry 0.16) at Pr. That isn't given as a value, since the 4f electrons are frozen as a round shell, which leaves out their own gradient.", "By Löwdin's projections in our DFT code, Pt's d orbitals hold 9.03 electrons, and dxy + dx²−y² − (dxz + dyz)/2 − dz² is −0.02, with z along the axis of Vzz. These counts move charge from anions to cations, so they compare only between sites with like neighbours, and to about 0.03 electron. A positive imbalance makes Vzz more positive, but uneven p orbitals, which aren't counted, often outweigh it.", "The gradient at Pt is what is left of large parts that cancel.", "At Sn, a coarser mesh of k-points may change the gradient by up to a quarter, or by 0.04 × 10²¹ V/m² where it is small."]}, "run_times": {"this_property": ["Our DFT code, r²SCAN single point with electric field gradients (12 atoms, 640 k-points): 1.9 min on 4 vCPUs (Intel Xeon).", "Our DFT code, r²SCAN single point with electric field gradients on a coarser k-mesh as a check (12 atoms, 320 k-points): 81 s on 4 vCPUs (Intel Xeon).", "Our DFT code, r²SCAN single point (12 atoms, 320 k-points): 23 s on 16 vCPUs (AMD EPYC).", "Together these used 19 vCPU-minutes."]}}